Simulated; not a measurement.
{"formula": "TiCoCuIn", "space_group": "F-43m", "property": "magnetic moments under pressure", "method": {"name": "r²SCAN, from cells of slightly less and more volume with the shape and atoms relaxed, at 0 K", "program": "dft", "known_error": "In our tests of r²SCAN on three strongly magnetic metals, the net moment's fall with pressure was within 12% of the measured one in two of them, but three times too small in YFe₂, and in 29 crystals whose d ln m/d ln V was 1 or more, another meta-GGA found no magnetic order in half, and typically differed by a factor of two in the rest."}, "notes": ["The remaining notes are on the crystal's structure and ground state.", "r²SCAN puts the magnetic metals Cr, Fe and Co too low in energy beside many of their compounds, so one that has been made can seem unstable, most of all where that element is among its competing phases.", "r²SCAN can give a metal moments that are too large, or that the real one lacks, and can choose the wrong order."], "caution": "The crystal's structure or ground state is in some doubt; see the notes after the results.", "values": {"log_moment_slope_with_log_volume": 1.29, "hydrostatic_bulk_modulus_GPa": 137}, "structure": {"cell": {"a": 6.157}, "sites": [["Ti", "4a", 0, 0, 0], ["Co", "4c", 0.25, 0.25, 0.25], ["Cu", "4d", 0.75, 0.75, 0.75], ["In", "4b", 0.5, 0.5, 0.5]], "relaxed_in": "r²SCAN", "starting_structure": "a calculated one from the Open Quantum Materials Database"}, "ground_state": {"method": "r²SCAN", "program": "dft", "energy_above_hull_meV_per_atom": 62, "magnetic_order": "antiferromagnetic"}, "notes_on_the_results": {"notes": ["With 2% less and more volume (steps of 0.02 in ln V), and the shape and atoms relaxed, in the same magnetic order, the pressure changes by +2.86 and −2.61 GPa, which is a bulk modulus of 137 GPa.", "The integral of the spin density's size, which is 0.50 μB per atom, changes by −2.57% when squeezed and by +2.59% when stretched, so d ln m/d ln V is 1.29.", "The remaining notes are on the crystal's structure and ground state.", "In its magnetic order, a distortion shifts atoms by up to 0.01 Å, which is averaged out in the structure that is given."]}, "run_times": {"this_property": ["r²SCAN relaxation in a fixed cell, 5 runs (8 atoms, 864 k-points, spin-polarised): from 15 s (2 steps) to 61 s (3 steps) on 16 vCPUs, summing to 3.6 min."]}}